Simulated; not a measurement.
{"formula": "Ta4C3N", "space_group": "Pm-3m", "property": "optical response and colour of a metal", "method": {"name": "r²SCAN", "program": "dft", "known_error": "In our tests on 21 metals, its reflectance near 633 nm missed the measured one by 4 percentage points in the median, but by 19 to 28 in copper, TiN and AuAl₂, and in an earlier test by 38 in VN."}, "notes": ["The spectrum is that of independent particles, without local fields or spin–orbit coupling. The free electrons' damping isn't calculated, but taken as 0.1 eV. The transitions between bands are smeared by 0.1 eV, and their lifetimes, which would smooth peaks and dips, are left out.", "A reflectance is a flat surface's at normal incidence, and the colour is that of its mirror reflection in daylight. They and ε are means over polarisations. The film is free-standing and has that mean ε, and the sunlight is AM1.5G. The sphere is far smaller than the wavelength, and a value for a range is a mean over photon energy.", "The lowest plasmon is taken as the first energy at which ε₁ rises through zero with an ε₂ under 2, or under 5 if that zero is sharp. The strongest peak of energy loss can lie far higher. Over 8 eV ε₁ often grazes zero, so the plasmon can be many eV wide, and another zero could have counted. Its energy hasn't been tested against measurement."], "values": {"unscreened_plasma_energy_of_free_electrons_eV": 8.57, "lowest_plasmon_eV": 20.94, "interband_onset_eV": null, "reflectance_percent": {"450 nm": 48, "550 nm": 79, "633 nm": 84, "650 nm": 85}, "permittivity_at_633_nm": {"ε1": -19, "ε2": 8.1}, "interband_ε2": {"0.5 eV": 65, "0.75 eV": 25, "1 eV": 19, "1.25 eV": 18, "1.5 eV": 21, "2 eV": 6.5, "3 eV": 4.3, "5 eV": 12}, "plasmonic_quality_−ε1/ε2_at_633_nm": 2.3, "colour_CIELAB": {"L*": 91, "a*": -4, "b*": 25, "C*": 25}, "sunlight_absorbed_by_an_opaque_piece_percent": 22, "daylight_through_a_10_nm_film_percent": 44, "absorption_of_a_small_sphere_in_water_um2_per_um3": {"400 to 700 nm": 33, "700 to 1350 nm": 2.1}, "mean_interband_ε2_from_800_to_2500_nm": 26}, "structure": {"cell": {"a": 4.445}, "sites": [["Ta", "1a", 0, 0, 0], ["Ta", "3c", 0, 0.5, 0.5], ["C", "3d", 0.5, 0, 0], ["N", "1b", 0.5, 0.5, 0.5]], "relaxed_in": "r²SCAN", "starting_structure": "an ordered model of a disordered alloy, made by putting other elements into a structure from the Materials Project or the Crystallography Open Database and relaxing it with the learned potential PET-OMat"}, "ground_state": {"method": "r²SCAN", "program": "dft", "energy_above_hull_meV_per_atom": 81, "magnetic_order": "none"}, "notes_on_the_results": {"notes": ["The DFT code found the electrons' ground state again for the spectrum, with its own PAW datasets, at the structure that an earlier build had relaxed. The spectrum's ε₁ includes, at each photon energy, the part from the empty bands above those that are summed, and from the atoms' cores where their datasets allow that.", "The mean ε₁ first rises through zero at 3.04 eV, but with an ε₂ of 4.6 that is too damped to count as a plasmon. With such a loss a zero counts only if its width is under a fifth of its energy, and this one's width is 1.01 eV. The lowest zero that is sharp, or has little loss, is the plasmon at 20.94 eV.", "Up to 8 eV, the mean ε₂ of the transitions between bands has a local peak of 12 at 5.3 eV. It is already over 1 at 0.3 eV, the lowest energy that is looked at, so no onset is given. A clear window, in which it stays under 1 just above the plasmon, is looked for only where the plasmon lies under 5 eV.", "Between 0.5 and 5 eV, a small sphere of it in water absorbs with its most prominent peak at 2.72 eV, where its cross-section for each volume is 66 μm² per μm³ and ε is −3.3 + 4.4i. The sphere's plasmon needs ε₁ near −3.5 and a small ε₂."]}, "run_times": {"this_property": ["r²SCAN single point with independent-particle optics (8 atoms, 686 k-points, 50 empty bands, k·p interpolation between the k-points): 39 s on 16 vCPUs (Intel Xeon)."]}}